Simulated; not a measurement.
{"formula": "Ca2NiCu4Ga3", "space_group": "P-4m2", "property": "Bader charges", "method": {"name": "r²SCAN, with Bader's analysis of the density", "program": "our DFT code", "known_error": "In our tests on over 100 crystals, our DFT code's and VASP's mean charges of an element differed by 0.01 e in the median, and by about 0.3 e at most, in perchlorates, where our DFT code's match a calculation with all the electrons."}, "notes": ["Sites are numbered by element in the order of the structure's list, and are given only where an element's atoms differ by 0.05 e or more.", "A Bader charge is not an oxidation state: in a salt it's usually smaller, and in an alloy it also counts how the atoms share the space.", "Our own script averages the atoms' charges, and gives any maximum of the density on a bond between two like atoms of a non-metal or metalloid to those atoms.", "Electrons between the atoms, as in an electride, count as an atom's unless the density has a maximum there."], "values": {"mean_charges_e": {"Ca": 1.4, "Ni": -0.33, "Cu": -0.47, "Ga": -0.2}, "charges_of_unlike_sites_e": {"Cu1": -0.36, "Cu2": -0.36, "Cu3": -0.58, "Ga1": -0.04, "Ga2": -0.27}, "mean_basin_volumes_Å3": {"Ca": 13.5, "Ni": 16.3, "Cu": 17.1, "Ga": 18.7}}, "structure": {"cell": {"a": 4.022, "c": 10.367}, "sites": [["Ca", "2g", 0, 0.5, 0.2442], ["Ni", "1a", 0, 0, 0], ["Cu", "1c", 0.5, 0.5, 0.5], ["Cu", "1d", 0, 0, 0.5], ["Cu", "2g", 0, 0.5, 0.868], ["Ga", "1b", 0.5, 0.5, 0], ["Ga", "2g", 0, 0.5, 0.6329]], "relaxed_in": "r²SCAN", "starting_structure": "a calculated one from the Alexandria database"}, "ground_state": {"method": "r²SCAN", "program": "our DFT code", "energy_above_hull_meV_per_atom": 97, "magnetic_order": "none"}, "run_times": {"this_property": ["Our DFT code, r²SCAN single point with Bader charges (10 atoms, 576 k-points): 74 s on 4 vCPUs (Intel Xeon)."]}}